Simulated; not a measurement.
{"formula": "Pb2NpCl8", "space_group": "C2/m", "property": "effective masses", "method": {"name": "r²SCAN+rVV10 without spin–orbit coupling or phonons, as the bare bands' conductivity masses, averaged over each edge's carriers at 300 K", "program": "The DFT code and BoltzTraP2 26.3.1"}, "notes": ["A carrier's mass is the harmonic mean over directions.", "The distance to the next band is the least at one k-point, among the states within 0.1 eV of the edge.", "A density-of-states mass is that of one band with both spins which would hold as many carriers.", "The moments are held in their order, which a real crystal may have lost at 300 K. Another order, even of nearly the same energy, can halve or double a heavy mass.", "In reality an actinide's 5f bands are much changed by spin–orbit coupling and by correlation, which are left out, so the figures for any edge that is made of them are only a rough guide.", "Coordinates of k are in the reciprocal axes of the conventional cell.", "The remaining notes are on the crystal's structure and ground state.", "A partly filled 5f shell has several states in r²SCAN, and a calculation can end in one that is up to 0.1 eV per atom above the lowest, with another gap and another ranking of the magnetic orders.", "The ground state's moments on neptunium are the spins alone, without the orbital moments that spin–orbit coupling brings. The real moments on neptunium, and their order, may be quite different, or they may vanish.", "r²SCAN puts the filled 5f levels of neptunium too high and the empty ones too low, so the real gap may be much wider than r²SCAN's, as it was by 1.5 to 2 eV in our tests of three dioxides.", "With spin–orbit coupling a gap in r²SCAN+rVV10 is usually too narrow, so it needn't be nearer the real one than the gap without.", "r²SCAN+rVV10 can choose the wrong magnetic order, or give one to a crystal that really has none."], "caution": "Some of these results are doubtful; see the notes after them.", "values": {"electron_mass_mₑ": 11, "electron_masses_by_direction_mₑ": {"along b": 8.5, "at 9° from a": 9.1, "at 9° from the normal to the ab plane": 22}, "electron_density_of_states_mass_mₑ": 8.5, "effective_density_of_conduction_states_at_300_K_per_cm3": 6.2e+20, "conduction_bottom_at": "zone-boundary point k = (1, 0, −0.5)", "distance_to_the_next_conduction_band_of_its_spin_eV": 0.0, "distance_to_the_conduction_bottom_of_the_other_spin_eV": 0.59, "hole_mass_mₑ": 9.2, "hole_masses_by_direction_mₑ": {"at 19° from [101]": 6.0, "along b": 11, "at 18° from [10−1]": 14}, "hole_density_of_states_mass_mₑ": 6.0, "effective_density_of_valence_states_at_300_K_per_cm3": 3.7e+20, "valence_top_at": "near k = (0.5, 0, −0.25)", "distance_to_the_next_valence_band_of_its_spin_eV": 0.0, "distance_to_the_valence_top_of_the_other_spin_eV": 0.69}, "structure": {"cell": {"a": 12.098, "b": 9.174, "c": 6.133, "beta": 108.47}, "sites": [["Pb", "4i", 0.3476, 0, 0.5969], ["Np", "2a", 0, 0, 0], ["Cl", "4i", 0.1253, 0, 0.7364], ["Cl", "4i", 0.4144, 0, 0.199], ["Cl", "8j", 0.1463, 0.1953, 0.2486]], "relaxed_in": "r²SCAN+rVV10", "starting_structure": "a calculated one from the Alexandria database"}, "ground_state": {"method": "r²SCAN+rVV10", "program": "dft", "energy_above_hull_meV_per_atom": 33, "magnetic_order": "ferromagnetic", "kind_of_order_is_decided_in_this_method": false}, "notes_on_the_results": {"notes": ["HSE06 puts the valence top at zone-boundary point k = (1, 0, −0.5), so the holes' masses may differ from these.", "The gap of these bands, 1.65 eV, is well under HSE06's, 3.15, so their edges may be other states than the real ones, or have other shapes.", "The remaining notes are on the crystal's structure and ground state.", "The magnetic order is undecided, since the lowest states are too close to rank with confidence."], "on_the_method": {"known_error": "We have no test on magnets or on bands as narrow as its electrons' and holes', whose masses depend strongly on the functional, and whose real carriers often hop as small polarons."}}, "run_times": {"this_property": ["r²SCAN+rVV10 single point with band energies, 5 runs (11 atoms, 160 k-points, spin-polarised): from 97 s (bands at 1 k-point) to 2.6 min (bands at 294 k-points) on 16 vCPUs (Intel Xeon), summing to 10 min.", "BoltzTraP2, band interpolation and Boltzmann transport (11 atoms, 7 bands, 312 irreducible k-points): 4 s on 4 vCPUs (AMD EPYC).", "Together these used 2.7 vCPU-hours."]}}